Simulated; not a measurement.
{"formula": "Ca9Y3Co4O24", "space_group": "P1", "property": "effective masses", "method": {"name": "r²SCAN+U without spin–orbit coupling or phonons, as the bare bands' conductivity masses, averaged over each edge's carriers at 300 K", "program": "The DFT code and BoltzTraP2 26.3.1"}, "notes": ["A carrier's mass is the harmonic mean over directions.", "The distance to the next band is the least at one k-point, among the states within 0.1 eV of the edge.", "A density-of-states mass is that of one band with both spins which would hold as many carriers.", "The moments are held in their order, which a real crystal may have lost at 300 K. Another order, even of nearly the same energy, can halve or double a heavy mass.", "Values are capped at 50 mₑ. A heavier mass is only rough, and the interpolation's noise can make it far too light.", "The calculated cell is nearly 2 copies of a smaller one. That folds the bands, so the next band can be the same one, brought from another wavevector.", "These masses can depend strongly on the U, and with the same U two codes differed by a quarter in one of our tests. Real carriers in such a crystal may hop as small polarons, which are left out.", "The remaining notes are on the crystal's structure and ground state.", "In our tests on oxides, the gap in r²SCAN with a U missed measured ones by 0.5 eV on average, and was about as often too wide as too narrow.", "r²SCAN+U can choose the wrong magnetic order, or give one to a crystal that really has none."], "caution": "Some of these results are doubtful; see the notes after them.", "values": {"electron_mass_mₑ": 37, "electron_masses_by_direction_mₑ": {"at 10° from [1−10]": 22, "at 9° from [11−1]": 40, "at 16° from [111]": "over 50"}, "electron_density_of_states_mass_mₑ": 9.6, "effective_density_of_conduction_states_at_300_K_per_cm3": 7.4e+20, "distance_to_the_next_conduction_band_of_its_spin_eV": 0.21, "distance_to_the_conduction_bottom_of_the_other_spin_eV": 0.74, "hole_mass_mₑ": 13, "hole_masses_by_direction_mₑ": {"at 28° from the normal to the ac plane": 7.8, "at 6° from [011]": 17, "at 5° from a": 25}, "hole_density_of_states_mass_mₑ": 5.8, "effective_density_of_valence_states_at_300_K_per_cm3": 3.5e+20, "distance_to_the_next_valence_band_of_its_spin_eV": 0.01, "distance_to_the_valence_top_of_the_other_spin_eV": 0.11}, "structure": {"cell": {"a": 6.322, "b": 6.316, "c": 12.481, "alpha": 88.05, "beta": 88.8, "gamma": 89.59}, "sites": [["Ca", "1a", 0, 0, 0], ["Ca", "1a", 0.0113, 0.0033, 0.4989], ["Ca", "1a", 0.3649, 0.3004, 0.6755], ["Ca", "1a", 0.3577, 0.2917, 0.1761], ["Ca", "1a", 0.5108, 0.1451, 0.4271], ["Ca", "1a", 0.7182, 0.6545, 0.3271], ["Ca", "1a", 0.7142, 0.6502, 0.8242], ["Ca", "1a", 0.8605, 0.5143, 0.5714], ["Ca", "1a", 0.8582, 0.5026, 0.0734], ["Y", "1a", 0.2084, 0.8, 0.2492], ["Y", "1a", 0.2172, 0.7992, 0.7519], ["Y", "1a", 0.4995, 0.1518, 0.926], ["Co", "1a", 0.1024, 0.3959, 0.8736], ["Co", "1a", 0.1072, 0.3984, 0.3724], ["Co", "1a", 0.6088, 0.9035, 0.1275], ["Co", "1a", 0.6178, 0.9071, 0.6277], ["O", "1a", 0.045, 0.6834, 0.4049], ["O", "1a", 0.0404, 0.6808, 0.9071], ["O", "1a", 0.0509, 0.4653, 0.2352], ["O", "1a", 0.0506, 0.4637, 0.7351], ["O", "1a", 0.1831, 0.1135, 0.3349], ["O", "1a", 0.177, 0.1095, 0.8409], ["O", "1a", 0.1971, 0.3469, 0.5039], ["O", "1a", 0.177, 0.3338, 0.0092], ["O", "1a", 0.3259, 0.9714, 0.0886], ["O", "1a", 0.3319, 0.9743, 0.595], ["O", "1a", 0.3944, 0.489, 0.3389], ["O", "1a", 0.3897, 0.4662, 0.8424], ["O", "1a", 0.5202, 0.6172, 0.1629], ["O", "1a", 0.5361, 0.6363, 0.6589], ["O", "1a", 0.5419, 0.963, 0.2623], ["O", "1a", 0.5427, 0.9658, 0.7764], ["O", "1a", 0.6623, 0.8252, 0.9935], ["O", "1a", 0.6818, 0.8365, 0.487], ["O", "1a", 0.6757, 0.1788, 0.0892], ["O", "1a", 0.6857, 0.1766, 0.5994], ["O", "1a", 0.8203, 0.3244, 0.9059], ["O", "1a", 0.8361, 0.3265, 0.4097], ["O", "1a", 0.9005, 0.8324, 0.664], ["O", "1a", 0.8932, 0.8295, 0.1642]], "relaxed_in": "r²SCAN+U (U = 2.3 eV on Co)", "starting_structure": "a calculated one from the Materials Project"}, "ground_state": {"method": "r²SCAN+U", "program": "dft", "energy_above_hull_meV_per_atom": 136, "magnetic_order": "ferromagnetic", "kind_of_order_is_decided_in_this_method": false}, "notes_on_the_results": {"notes": ["Electrons: 21.7 mₑ at 10° from [1−10], 39.9 at 9° from [11−1] and 92 at 16° from [111], with a harmonic mean of 36.6. Their density-of-states mass, that of one band with both spins which would hold as many carriers as all their valleys do, is 9.57 mₑ. At the edge's own wavevector, the next band of its spin lies 0.31 eV higher. Among the states within 0.1 eV of the edge, that vertical distance falls to about 0.21 eV. The other spin's edge lies about 0.74 eV higher.", "The gap of these bands, 0.41 eV, is well under HSE06's, 1.43, but HSE06 can overstate the gaps of such compounds, so either may be the nearer.", "The real crystal may be a metal, without these band edges.", "The remaining notes are on the crystal's structure and ground state.", "The magnetic order is undecided, since the lowest states are too close to rank with confidence.", "The gap depends on the order: in r²SCAN+U and on the same k-points, another state, with opposed spins and no net moment, has a gap that is 0.07 eV wider."], "on_the_method": {"known_error": "We have no test on magnets or on bands as narrow as its electrons' and holes', whose masses depend strongly on the functional and the U, and whose real carriers often hop as small polarons."}}, "run_times": {"this_property": ["r²SCAN+U single point with band energies, 8 runs (40 atoms, 96 k-points, spin-polarised): from 2.1 min (bands at 1 k-point) to 5.7 min (bands at 160 k-points) on 16 vCPUs (AMD EPYC), summing to 37 min.", "BoltzTraP2, band interpolation and Boltzmann transport (40 atoms, 22 bands, 314 irreducible k-points): 8 s on 4 vCPUs (AMD EPYC).", "Together these used 9.8 vCPU-hours."]}}